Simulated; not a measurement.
{"formula": "YCuTeS", "space_group": "P2_1/c", "property": "point defect", "of": {"defect": "Te on S's site"}, "method": {"name": "DD-RSH-CAM supercell at one k-point, with the atoms held where r²SCAN left them after a search in PBEsol, and corrected for its size", "program": "VASP 6.6.1, with our DFT code for the band gap and the permittivities, and pydefect 0.10.1 for the correction"}, "notes": ["Charges from +2 to −2 were calculated, in a supercell of 48 atoms whose images lie 9.7 Å apart. There, at one mean-value k-point, away from Γ, VASP relaxed 15 defect structures with PBEsol, and then, with r²SCAN, the best at each charge that the defect held. A relaxation stops, often at its first step in the second functional, once it is predicted to gain under 4 meV more in the first or 8 meV in the second, and that gain is counted. One that runs out of steps may have up to 50 meV left. The size correction (after Kumagai and Oba) uses a static permittivity of 20 to 37 by axis.", "An electron that might trap itself beside it wasn't sought. Only the nearest neighbours are listed, so longer bonds may be left out.", "The remaining notes are on the crystal's structure and ground state.", "r²SCAN puts Cu's and Ag's filled d levels too high, so such a compound's gap is typically 0.6 to 1.1 eV too narrow, and can close.", "With spin–orbit coupling a gap in r²SCAN is usually too narrow, so it needn't be nearer the real one than the gap without."], "structure": {"cell": {"a": 6.309, "b": 7.42, "c": 7.441, "beta": 92.73}, "sites": [["Y", "4e", 0.1377, 0.0227, 0.2699], ["Cu", "4e", 0.4229, 0.6543, 0.4637], ["Te", "4e", 0.3791, 0.1115, 0.7242], ["S", "4e", 0.0774, 0.7322, 0.4993]], "relaxed_in": "r²SCAN", "starting_structure": "a guess, made by putting other elements into another crystal's structure, and relaxing or resizing it with learned potentials"}, "values": {"host_band_gap_eV": 1.17, "stable_charges": [0], "transition_levels": []}, "ground_state": {"method": "r²SCAN", "program": "our DFT code", "energy_above_hull_meV_per_atom": 35, "magnetic_order": "none"}, "notes_on_the_results": {"notes": ["VASP then ran DD-RSH-CAM on one of the defect's structures and on the perfect cell, with the atoms held. Those are the states that were stable in r²SCAN or might become so, and the hybrid hasn't tested any other charge. The valence-band top is the perfect cell's highest level, moved by r²SCAN's step from its k-point to the true top, and the gap of 1.2 eV is DD-RSH-CAM's by our DFT code. These values leave out spin–orbit coupling, which narrows the ground state's gap by 0.10 eV. DD-RSH-CAM's share of exact exchange falls from 100% at short range to 9% at long range, which is the inverse of the crystal's electronic permittivity, and is half way between at 0.4 Å. In our tests DD-RSH-CAM gives Cu₂O its measured gap, but makes those of CuCl, CuBr and CuI 0.5 to 0.8 eV too wide.", "The defect is neutral at every Fermi level, with no level found in the gap. No positive state was found to be stable in the gap. No negative state was found to be stable in the gap.", "Counting from the valence-band top, the study from r²SCAN's energies, in HSE06's gap of 1.1 eV, has no level in the gap.", "At a charge of 0, it has 1 Cu at 2.53 Å and 4 Y at 2.96 to 3.06 Å, where S had 1 Cu at 2.28 Å and 4 Y at 2.78 to 2.88 Å."], "on_the_method": {"known_error": "This sort of defect wasn't checked systematically, but donors' levels deeper than 0.1 eV were 0.4 eV from measured ones on average, and anion vacancies' 0.2 eV."}}, "run_times": {"this_property": ["Our DFT code, r²SCAN DFPT permittivity and Born charges with their ground state (16 atoms, 108 k-points, 441-point k-mesh for the density and further k-points of its own for the field's response): 9.6 min on 16 vCPUs (Intel Xeon).", "Our DFT code, RPA@r²SCAN dielectric matrix at one q-point with its ground state (16 atoms, 2 k-points, 1,452 empty bands, 150 eV screening cutoff): 50 s on 16 vCPUs (Intel Xeon).", "Our DFT code, DD-RSH-CAM single point, 2 runs (16 atoms, 54 k-points): 4.2 to 5.3 min each on 16 vCPUs (Intel Xeon).", "Our DFT code, DD-RSH-CAM's screened stand-in single point with band energies (16 atoms, 54 k-points, bands at 1 k-point): 3.5 min on 16 vCPUs (AMD EPYC).", "Our DFT code, r²SCAN single point (16 atoms, 36 k-points): 15 s on 4 vCPUs (Intel Xeon).", "Our DFT code, HSE06 single point with band energies (16 atoms, 54 k-points, bands at 1 k-point): 4.4 min on 16 vCPUs (AMD EPYC).", "Our DFT code, HSE06 single point (16 atoms, 54 k-points): 3.6 min on 16 vCPUs (AMD EPYC).", "Our DFT code, r²SCAN single point with band energies (16 atoms, 54 k-points, bands at 4 k-points): 19 s on 4 vCPUs (Intel Xeon).", "Our DFT code, r²SCAN DFPT Γ-point phonons, permittivity and Born charges with their ground state (16 atoms, 108 k-points, 441-point k-mesh for the density and further k-points of its own for the field's response): 6.4 min on 16 vCPUs (AMD EPYC).", "pydefect, finite-size charge corrections, 12 runs: 2 to 3 s each on 4 vCPUs, summing to 26 s.", "Its runs, timed or not, include those on the perfect crystal, and the semilocal search for the defect's structures."]}}